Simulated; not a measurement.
{"what": "The passage of one Ta atom through monolayer h-BN with no defect.", "series": ["Metals through monolayer h-BN with no defect (the metal changes)", "Ta through monolayer h-BN with no defect, under biaxial tension (the strain changes)", "Ta through openings in monolayer h-BN (the opening changes)", "Ta through sheets with no defect (the sheet changes)"], "method": "Plane-wave PAW DFT in our DFT code, with a smooth cutoff about 510 eV, Gaussian smearing of 0.01 eV, a dipole correction and a search for lower electronic states at each minimum and top. Structures, and every value that names no other method, are from r²SCAN+rVV10 on Γ alone, at its own lattice constant. The values of HSE06+rVV10, rev-vdW-DF2, RPBE are single points at those structures, and not their own minima or saddles. HSE06's rVV10 has our DFT code's own fitted damping. RPBE has no dispersion. The periodic cell is neutral, with one guest, and the sheet free-standing, with no substrate, metal film or field. Energies are static, with no zero-point or thermal terms, and with collinear spin and no spin–orbit coupling.", "search": "The learned potential PET-MAD-S 1.6 proposed the structures: it dropped the atom on up to ten spots of each face (or of one, where they're alike) and put it at 16 random places in the sheet, all within 2.3 Å of the cell's middle, and relaxed 5 ways through, of which 2 had their minima relaxed in DFT. The minima and tops given here were then relaxed in r²SCAN+rVV10, with every atom free and the cell fixed, the tops by a climbing elastic band. The atom was also dropped on any of the usual sites that those lacked in r²SCAN+rVV10 itself. The path is the lowest over all those hops, which may be joined through copies by symmetry. Hops that looked far lower than the highest weren't climbed. No path was tried on which the atom stays behind in place of one of the sheet's, so a lower route may exist.", "lab_check": "The barriers are unchecked, as we found no measured one for a metal's passage through a known opening. Against related measurements, mostly on supported sheets or bulk crystals, r²SCAN+rVV10 missed two of our marks. Taking a top under the free atom's energy plus 0.3 eV as passable, it gave 4 of 5 reported outcomes (3 of them inferred with DFT's help), but not the only one that was blocked, Au at bilayer silica. For K on graphene it gave a binding 46% (0.46 eV) stronger, and a height just over 7% lower, than those on graphite, against marks of 25% and 7%. It met our marks on 6 bond lengths in graphene's holes (1.2% off on average; 4 are EXAFS fits of N-doped carbon powders) and on adatoms' sites and magnetism (5 of 6 right, but not Co's site).", "known_errors": "The search can miss a lower path or minimum. A second one, with other random starts and twice the effort, moved 5 of 58 random cases' barriers by over 0.1 eV: one down by 0.4 eV (53%), and four up by 8 to 14%. Another learned potential led DFT to a barrier over 0.1 eV lower in 2 of 27 (by 4 to 5%), and to such a deeper minimum in 1 of 28 (by 7% of its binding). Cells about twice as large moved 10 barriers by 0.05 eV on average (1.5% of their mean, but 45% of the smallest), and their binding energies by up to 7%, though the cases that depend most on the k-mesh weren't among them. In 4 cases VASP, on the same structures, differed by up to 0.02 eV in the barrier (at most 8%) and up to 0.13 eV in the binding energy (29% of that one).", "definitions": "A minimum counts if the guest has pulled none of the sheet's atoms from its place, or else only where no other was found. A landing is the lowest such one that an atom dropped from that side relaxed into, which can lie within the sheet, or at which the proposed paths stopped at over 0.5 Å from the middle on that side, if the way from there has the same top. A barrier is the path's top over that landing, so it leaves out the energy to get away again afterwards. The binding energy is the free atom's and the empty sheet's, less that of the deepest minimum that counts, which needn't lie on the path. A height is over the sheet's middle plane, as that lies about the atom. The solid metal is bcc Ta.", "empty_sheet": {"cell": "B36N36", "unstrained_lattice_constant_A": 2.499, "faces_are_alike": true, "widest_straight_channel_radius_to_the_nuclei_A": 1.44, "buckling_A": 0.01, "cell_moment_muB": {"r²SCAN+rVV10": 0.0, "HSE06+rVV10": 0.0, "rev-vdW-DF2": 0.0, "RPBE": 0.0}, "highest_filled_and_lowest_empty_level_from_the_upper_vacuum_eV": {"r²SCAN+rVV10": [-6.04, -0.84], "HSE06+rVV10": [-6.58, -1.03]}}, "free_atom_moment_muB": {"r²SCAN+rVV10": 3.0, "HSE06+rVV10": 3.0, "rev-vdW-DF2": 3.0, "RPBE": 3.0}, "outcome": "In r²SCAN+rVV10 the cell's moment is 5 μB at the upper landing and 1 at the top, so the barrier assumes that the spin changes freely on the way.", "energies": {"barrier_from_above_eV": {"r²SCAN+rVV10": 3.87, "HSE06+rVV10": 4.09, "rev-vdW-DF2": 3.43, "RPBE": 3.26}, "binding_energy_eV": {"r²SCAN+rVV10": 0.8, "HSE06+rVV10": 0.68, "rev-vdW-DF2": 0.67, "RPBE": 0.1}, "top_over_the_free_atom_eV": {"r²SCAN+rVV10": 3.06, "HSE06+rVV10": 3.41, "rev-vdW-DF2": 2.77, "RPBE": 3.16}, "deepest_minimum_over_the_solid_metal_eV": {"r²SCAN+rVV10": 7.5}, "top_over_the_solid_metal_eV": {"r²SCAN+rVV10": 11.37}}, "agreement": {"barrier_from_above": "The 4 functionals span 0.83 eV (21% of r²SCAN+rVV10's value), and agree on the sign.", "binding_energy": "The 4 functionals span 0.70 eV (88% of r²SCAN+rVV10's value), and agree on the sign.", "top_over_the_free_atom": "The 4 functionals span 0.64 eV (21% of r²SCAN+rVV10's value), and agree on the sign."}, "rates": {"about": "log₁₀ of the passages a second of an atom at the upper landing, by Arrhenius's law with an assumed, and not calculated, attempt frequency of 10¹³ per second. It leaves out getting away on the far side, and the atom's leaving by easier ways.", "at_100_C": {"r²SCAN+rVV10": -39.3, "HSE06+rVV10": -42.2, "rev-vdW-DF2": -33.3, "RPBE": -31.0, "spread_in_decades": 11.2}, "at_400_C": {"r²SCAN+rVV10": -16.0, "HSE06+rVV10": -17.6, "rev-vdW-DF2": -12.7, "RPBE": -11.4, "spread_in_decades": 6.2}}, "landing_from_above": {"height_A": 2.29, "nearest_neighbours_A": {"N": [2.29], "B": [2.7, 2.7, 2.7]}, "guest_hirshfeld_moment_muB": 4.18, "guest_bader_charge_e": 0.28, "largest_move_of_a_sheet_atom_A": 0.08, "cell_moment_muB": {"r²SCAN+rVV10": 5.0, "HSE06+rVV10": 5.0, "rev-vdW-DF2": 3.0, "RPBE": 5.0}, "highest_filled_and_lowest_empty_level_from_the_upper_vacuum_eV": {"r²SCAN+rVV10": [-3.35, -2.1], "HSE06+rVV10": [-3.83, -2.11]}}, "top_of_the_path": {"height_A": 0.93, "nearest_neighbours_A": {"N": [1.96, 2.16, 2.53], "B": [2.03, 2.2, 2.49]}, "guest_hirshfeld_moment_muB": 0.91, "guest_bader_charge_e": 1.51, "sheet_bonds_opened": ["B–N from 1.44 to 3.35 Å", "B–N from 1.44 to 2.99 Å"], "largest_move_of_a_sheet_atom_A": 2.36, "cell_moment_muB": {"r²SCAN+rVV10": 1.0, "HSE06+rVV10": 1.0, "rev-vdW-DF2": 1.0, "RPBE": 1.0}, "highest_filled_and_lowest_empty_level_from_the_upper_vacuum_eV": {"r²SCAN+rVV10": [-4.4, -3.34], "HSE06+rVV10": [-4.84, -3.04]}, "energy_of_bending_the_sheet_alone_eV": 12.41}, "path": {"about": "From above to below, in r²SCAN+rVV10. Energies count from the landing from above, and the images' include the smearing's entropy.", "steps": [{"minimum_eV": 0.0, "height_A": 2.29, "nearest_neighbours_A": {"N": [2.29], "B": [2.7, 2.7, 2.7]}}, {"hop": "climbed", "top_eV": 3.87, "images_height_A": [2.29, 2.26, 2.02, 1.47, 0.93, 0.23, -1.53, -2.03, -2.29], "images_eV": [0.0, 0.05, 0.28, 2.39, 3.87, 3.63, 3.07, 0.4, 0.0], "images_cell_moment_muB": [5.0, 5.0, 3.0, 1.0, 1.0, 1.0, 3.0, 3.0, 5.0]}, {"minimum_eV": 0.0, "height_A": -2.29, "nearest_neighbours_A": {"N": [2.29], "B": [2.7, 2.7, 2.7]}}], "higher_paths_tops_eV": [4.17]}, "structures": {"about": "Cartesian positions in Å, from r²SCAN+rVV10, of the guest and of 24 of the sheet's atoms about its way.", "cell": [[14.996, 0.0, 0.0], [-7.498, 12.987, 0.0], [0.0, 0.0, 14.0]], "empty": ["B 0.00 1.44 0.00", "N 1.25 0.72 0.00", "B -1.25 3.61 0.00", "N 0.00 2.89 0.00", "B 2.50 -2.89 0.00", "B 1.25 -0.72 0.00", "N 2.50 -1.44 0.00", "B 2.50 1.44 0.00", "N 3.75 0.72 0.00", "B 1.25 3.61 0.00", "N 2.50 2.89 0.00", "B 3.75 -0.72 0.00", "N -3.75 0.72 0.00", "B -2.50 -2.89 0.00", "N -1.25 -3.61 0.00", "B -3.75 -0.72 0.00", "N -2.50 -1.44 0.00", "B -2.50 1.44 0.00", "N -1.25 0.72 0.00", "N -2.50 2.89 0.00", "B 0.00 -2.89 0.00", "N 1.25 -3.61 0.00", "B -1.25 -0.72 0.00", "N 0.00 -1.44 0.00"], "landing_from_above": ["Ta 1.25 0.72 2.35", "B -0.02 1.45 0.08", "N 1.25 0.72 0.06", "B -1.25 3.61 0.01", "N 0.00 2.89 0.02", "B 2.50 -2.89 0.01", "B 1.25 -0.74 0.07", "N 2.51 -1.45 0.02", "B 2.52 1.45 0.08", "N 3.76 0.72 0.02", "B 1.25 3.61 0.01", "N 2.50 2.89 0.02", "B 3.75 -0.72 0.01", "N -3.75 0.72 -0.01", "B -2.50 -2.89 -0.01", "N -1.25 -3.61 -0.01", "B -3.75 -0.72 -0.01", "N -2.50 -1.44 -0.01", "B -2.50 1.44 0.01", "N -1.26 0.72 0.02", "N -2.50 2.89 0.01", "B 0.00 -2.89 0.01", "N 1.25 -3.61 0.01", "B -1.26 -0.72 0.01", "N -0.01 -1.45 0.02"], "top_of_the_path": ["Ta 0.07 0.51 1.45", "B -0.57 2.31 2.12", "N 1.33 0.61 -0.06", "B -1.29 3.67 0.32", "N -0.09 3.07 0.93", "B 2.54 -2.94 -0.47", "B 1.33 -0.80 -0.26", "N 2.55 -1.50 -0.46", "B 2.52 1.41 0.02", "N 3.77 0.70 -0.18", "B 1.23 3.61 0.51", "N 2.47 2.84 0.30", "B 3.78 -0.75 -0.35", "N -3.73 0.73 0.51", "B -2.48 -2.92 -0.03", "N -1.23 -3.65 -0.16", "B -3.72 -0.71 0.31", "N -2.47 -1.47 0.16", "B -2.62 1.63 0.92", "N -1.74 1.52 2.04", "N -2.52 2.93 0.23", "B 0.03 -2.97 -0.22", "N 1.28 -3.66 -0.41", "B -1.21 -0.85 0.29", "N 0.05 -1.52 -0.07"]}, "run_times": ["relaxation with r²SCAN+rVV10 in our DFT code (2 atoms): 4 s on 8 vCPUs (AMD EPYC).", "starting structures, relaxed by the learned potential PET-MAD-S 1.6 (72 atoms): 69 s on 4 vCPUs (AMD EPYC).", "r²SCAN+rVV10 relaxations in our DFT code, with searches for lower electronic states, 16 runs (72 to 73 atoms): 25 to 822 s each on 16 vCPUs (AMD EPYC).", "a search for resting places and paths, by the learned potential PET-MAD-S 1.6 (73 atoms): 1,576 s on 8 vCPUs (AMD EPYC).", "r²SCAN+rVV10 climbing elastic band in our DFT code, with a search for lower electronic states at its top, 6 runs (73 atoms): 635 to 3,368 s each on 16 vCPUs (AMD EPYC).", "single points in our DFT code, with searches for lower electronic states, by r²SCAN+rVV10, rev-vdW-DF2, RPBE, 4 runs (1 to 73 atoms): 69 to 377 s each on 16 vCPUs (AMD EPYC).", "HSE06+rVV10 single point in our DFT code, started from r²SCAN+rVV10's, with searches for lower electronic states, 4 runs (1 to 73 atoms): 20 to 31 s each on one H200.", "single points in our DFT code, with searches for lower electronic states, by r²SCAN+rVV10 (72 atoms): 67 s on 16 vCPUs (AMD EPYC).", "r²SCAN+rVV10 relaxation of the solid metal in our DFT code (1 atoms): 22 s on 8 vCPUs (AMD EPYC)."]}